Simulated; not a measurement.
{"formula": "AlSb", "space_group": "P6_3mc", "property": "point defect", "of": {"defect": "Ti on Al's site"}, "method": {"name": "DD-RSH-CAM supercell at one k-point, with the atoms held where r²SCAN+rVV10 left them after a search in PBEsol, and corrected for its size", "program": "Our DFT code for the hybrid's energies, with VASP 6.6.1 for the search and the defect's orbitals, our DFT code for the band gap and the permittivities, and pydefect 0.10.1 for the correction", "known_error": "Only four levels of V to Ni in semiconductors were checked, which were 0.5 eV from measured ones on average and up to 1.2. Those checks against measurement, and any on this hybrid's levels in the notes, took its energies from VASP, and weren't repeated with our DFT code's, which are used here."}, "notes": ["Charges from +1 to −3 were calculated, in a supercell of 48 atoms whose images lie 11.2 Å apart. There, at one mean-value k-point, away from Γ, VASP relaxed 19 defect structures with PBEsol, and then, with r²SCAN+rVV10, the best at each charge that the defect held. A relaxation stops, often at its first step in the second functional, once it is predicted to gain under 4 meV more in the first or 8 meV in the second, and that gain is counted. One that runs out of steps may have up to 50 meV left. The size correction (after Kumagai and Oba) uses a static permittivity of 11.1 to 11.7 by axis.", "Where Ti has a partly filled d or f shell, its levels are less sure, since its structures and spins come from semilocal functionals, and a hybrid too can misplace such a shell.", "Each charge's spin was chosen at a k-point that splits degenerate levels, and in PBEsol unless another came close there, so a higher one may be the true one. Only the nearest neighbours are listed, so longer bonds may be left out.", "The remaining notes are on the crystal's structure and ground state.", "The gap in r²SCAN+rVV10 is typically 20 to 30% too narrow, by our tests.", "With spin–orbit coupling a gap in r²SCAN+rVV10 is usually too narrow, so it needn't be nearer the real one than the gap without."], "structure": {"cell": {"a": 4.339, "c": 7.156}, "sites": [["Al", "2b", "1/3", "2/3", 0], ["Sb", "2b", "1/3", "2/3", 0.3736]], "relaxed_in": "r²SCAN+rVV10", "starting_structure": "a calculated one from the Materials Project"}, "values": {"host_band_gap_eV": 1.7, "stable_charges": [0, -1], "transition_levels": [{"charges": "0/-1", "above_valence_band_eV": 0.73, "below_conduction_band_eV": 0.97}]}, "ground_state": {"method": "r²SCAN+rVV10", "program": "our DFT code", "energy_above_hull_meV_per_atom": 7, "magnetic_order": "none"}, "notes_on_the_results": {"notes": ["VASP then ran DD-RSH-CAM on four of the defect's structures and on the perfect cell, with the atoms held. Those are the states that were stable in r²SCAN or might become so, with any other spin that lay lowest in PBEsol but that neither of the two could hold, and the hybrid hasn't tested any other charge. The valence-band top is the perfect cell's highest level, moved by r²SCAN's step from its k-point to the true top, and the gap of 1.7 eV is DD-RSH-CAM's by our DFT code. These values leave out spin–orbit coupling, which narrows the ground state's gap by 0.22 eV. DD-RSH-CAM's share of exact exchange falls from 100% at short range to 10% at long range, which is the inverse of the crystal's electronic permittivity, and is half way between at 0.4 Å. Our DFT code then ran each of VASP's DD-RSH-CAM supercells again, with its own PAW files, starting from VASP's spins, and sought no other spin. The hybrid's energies and forces, the potentials for its size corrections and the perfect cell's levels are all our DFT code's. VASP's runs give only the shapes and heights of the defect's orbitals, which decide whether a state counts, and the atoms' shares of the spin.", "As the Fermi level rises through the gap, the defect's charge goes from 0 to −1. (0/−1) lies 0.73 eV above the valence-band top and 0.97 eV below the conduction-band bottom. No positive state was found to be stable in the gap (though the crossing (+1/0) lies only 0.27 eV inside the valence band).", "Counting from the valence-band top, the study from r²SCAN+rVV10's energies, in HSE06's gap of 1.6 eV, has (+1/0) at 0.32 eV; (0/−1) at 0.94 eV. That puts (+1/0) 1.32 eV and (0/−1) 0.70 eV below HSE06's conduction-band bottom.", "At a charge of 0, with one unpaired electron and 90% of the atoms' spin on one Ti, it has 4 Sb at 2.73 Å, where Al had 4 Sb at 2.67 Å. At a charge of −1, with two unpaired electrons and 94% of the atoms' spin on one Ti, it has 4 Sb at 2.75 Å, where Al had 4 Sb at 2.67 Å.", "In DD-RSH-CAM some of the charge is in a band at a charge of −3, so that state is left out.", "The remaining notes are on the crystal's structure and ground state.", "The crystal lies 7 meV per atom above another structure of this formula, a measured one (COD 9008832) in space group F-43m."]}, "run_times": {"this_property": ["Our DFT code, r²SCAN DFPT permittivity and Born charges with their ground state (4 atoms, 245 k-points, 600-point k-mesh for the density and further k-points of its own for the field's response): 35 s on 4 vCPUs (AMD EPYC).", "Our DFT code, RPA@r²SCAN dielectric matrix at one q-point with its ground state (4 atoms, 2×2×2 k-mesh, 1,047 empty bands, 150 eV screening cutoff): 19 s on 16 vCPUs (Intel Xeon).", "Our DFT code, DD-RSH-CAM single point (4 atoms, 144 k-points): 11 s on 16 vCPUs (Intel Xeon).", "Our DFT code, DD-RSH-CAM's screened stand-in single point with band energies (4 atoms, 144 k-points, bands at 1 k-point): 21 s on 16 vCPUs (Intel Xeon).", "Our DFT code, r²SCAN single point, 2 runs (4 atoms): 5 s (108 k-points) and 6 s (486 k-points) on 4 vCPUs (AMD EPYC).", "Our DFT code, r²SCAN single point with band energies, 3 runs (4 atoms): from 5 s (108 k-points, bands at 23 k-points) to 9 s (196 k-points, bands at 4 k-points) on 4 vCPUs, summing to 22 s.", "Our DFT code, HSE06 single point with band energies (4 atoms, 144 k-points, bands at 1 k-point): 10 s on 16 vCPUs (AMD EPYC).", "Our DFT code, r²SCAN DFPT Γ-point phonons, permittivity and Born charges with their ground state (4 atoms, 245 k-points, 600-point k-mesh for the density and further k-points of its own for the field's response): 1.9 min on 4 vCPUs (Intel Xeon).", "pydefect, finite-size charge corrections, 27 runs: 2 to 4 s each on 4 vCPUs, summing to 71 s.", "Our DFT code, DD-RSH-CAM single point of a supercell, 5 runs (48 atoms, 1 k-point): from 3.2 min to 10 min (spin-polarised) on 4 vCPUs (Intel Xeon), summing to 34 min.", "Its runs, timed or not, include those on the perfect crystal, and the semilocal search for the defect's structures."]}}